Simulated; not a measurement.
{"material": "amorphous Ta₀.₉Be₀.₁O₁.₄₃N₀.₆₁ on 4H-SiC", "family": "amorphous insulators on GaN and silicon carbide", "design": {"channel": "4H-SiC", "host": "Ta", "guest": "Be", "share": 0.1, "nitrogen": 0.3}, "what": "band alignment of amorphous Ta₀.₉Be₀.₁O₁.₄₃N₀.₆₁ on 4H-SiC(0001)", "method": "The line-up is the mean of 10 stacks in r²SCAN, and the insulator's edges are the median of 6 vibrating cells in dielectric-dependent PBE0. All were quenched with the learned potential PET-MAD. The channel's edges are HSE06's, with spin–orbit coupling. The code is our DFT code, but for the channel's lattice and spin–orbit shift and the permittivity, which are VASP's. The interfaces are abrupt, with no interlayer. A stack has a gap if r²SCAN gives it over 0.3 eV at its one k-point. The others are averaged in, and the barriers are unsound if they are the majority. The optical permittivity is from r²SCAN in VASP.", "check_against_measurements": {"summary": "Barriers for holes were compared with 18 photoemission values from three groups, mostly of simple oxides on GaN. A change of insulator within one group's values was 0.63 eV off, against 1.03 eV for predicting no change, but among the metal oxides alone it was hardly better than predicting no change. Barriers for electrons failed the same check (1.6 eV off, no better than no change), and oxynitrides, the interface's own dipole and the other properties are unchecked.", "properties": {"barrier for holes": {"bar": "missed, with an error in a change of 0.63 eV, where 0.5 was allowed and predicting no change gives 1.03", "least_change_taken_as_resolved": "0.65 eV"}}, "failed": {"barrier for electrons": "an error in a change of 1.63 eV, against a bar of 0.50 and 1.60 for predicting no change"}}, "known_limit": "Against 12 measured cases on GaN and SiC, ten of this method's conduction edges were within about 0.8 eV, as often high as low. MgO's was about 3 eV too low, and that of an oxide of Al and Ti 1.5 eV too high. So a change in the barrier for electrons between insulators was no better than predicting none.", "caveats": ["By our own rule, a cell is partly crystallised if its cations' strongest Bragg peak is over half a perfect crystal's. Glassy ones have 0.15 to 0.4 of it, and some lie between.", "The hybrid's gaps of these glasses can miss those of real films by about 2 eV either way. Silica's is 9.9 eV against a measured 8.9 (Afanas'ev and Stesmans, 2000), and MgO's barriers on GaN are 2.3 eV for holes and 0.1 for electrons, against a measured 1.2 and 2.8 (Supardan and colleagues, 2019)."], "percent_of_stacks_with_a_gap": 100.0, "channel_gap_ev": 3.137, "values": {"electron_barrier_ev": -0.26, "hole_barrier_ev": 1.0, "insulator_gap_ev": 3.877, "density_g_cm3": 7.499, "optical_permittivity": 4.977}, "standard_errors_of_sampling": {"electron_barrier_ev": 0.089, "hole_barrier_ev": 0.091, "insulator_gap_ev": 0.042, "density_g_cm3": 0.1, "optical_permittivity": 0.138}, "partly_crystallised_but_counted_with_the_rest": {"stacks": "0 of 10", "cells_of_the_glass": "0 of 6"}, "definitions": "The barrier for holes is the channel's valence edge less the insulator's, and that for electrons is the insulator's conduction edge less the channel's. By our own rule, the glass's valence edge passes over one filled level for every 20 anions, which in oxides usually puts it 0.2 to 0.7 eV under the highest, and with nitrogen can put it further. Its conduction edge passes over up to as many empty levels that are spread over fewer than ten atoms.", "run_times": ["r²SCAN and HSE06 on the channel's crystal in our DFT code (8 atoms): 8 s on 16 vCPUs (Intel Xeon).", "melt, quench and vibrations of the glass with PET-MAD, 6 runs (101 atoms): 1,481 to 1,685 s each on 4 vCPUs (AMD EPYC).", "r²SCAN relaxation of the glass in our DFT code, 6 runs (101 atoms): 166 to 903 s each on 16 vCPUs (Intel Xeon).", "levels of the glass in our DFT code, once with HSE06 and twice with dielectric-dependent PBE0, 6 runs (101 atoms): 319 to 426 s each on 16 vCPUs (Intel Xeon).", "melt and quench of the insulator on the channel with PET-MAD, 10 runs (276 atoms): 1,083 to 1,763 s each on 16 vCPUs (AMD EPYC).", "r²SCAN relaxation of the stack in our DFT code, 10 runs (372 atoms): 235 to 681 s each on 16 vCPUs (Intel Xeon)."]}